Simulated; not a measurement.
{"formula": "YAgO2", "space_group": "R-3m", "property": "band gap under pressure", "method": {"name": "r²SCAN, from cells of slightly less and more volume with the shape and atoms relaxed, at 0 K", "program": "dft", "known_error": "In our tests of r²SCAN on nine mostly stiff crystals without moments, the gap's dE/d ln V was on average 1.0 eV from the measured one and its dE/dP 7 meV per GPa, though a soft crystal's error per GPa can be many times that."}, "notes": ["The remaining notes are on the crystal's structure and ground state.", "r²SCAN puts Cu's and Ag's filled d levels too high, so such a compound's gap is typically 0.8 to 1.5 eV too narrow, and can close."], "values": {"gap_slope_with_pressure_meV_per_GPa": 19.7, "gap_slope_with_log_volume_eV": -2.23, "least_direct_gap_slope_with_log_volume_eV": 1.04, "hydrostatic_bulk_modulus_GPa": 113}, "structure": {"cell": {"a": 3.504, "c": 18.614}, "sites": [["Ag", "3a", 0, 0, 0], ["Y", "3b", 0, 0, 0.5], ["O", "6c", 0, 0, 0.1106]], "relaxed_in": "r²SCAN", "starting_structure": "a calculated one from the Open Quantum Materials Database"}, "ground_state": {"method": "r²SCAN", "program": "dft", "energy_above_hull_meV_per_atom": 0, "band_gap_eV": 2.86, "magnetic_order": "none"}, "notes_on_the_results": {"notes": ["With 2% less and more volume (steps of 0.02 in ln V), and the shape and atoms relaxed, the pressure changes by +2.36 and −2.17 GPa, which is a bulk modulus of 113 GPa. Each 1% of volume changes a by 0.41% and c by 0.18%.", "The r²SCAN gap changes by +44 meV when squeezed and by −45 meV when stretched, so dE/d ln V is −2.23 eV and dE/dP is 19.7 meV per GPa.", "The least direct gap changes by −22 meV when squeezed and by +19 meV when stretched, so its dE/d ln V is 1.04 eV and its dE/dP is −9.2 meV per GPa."]}, "run_times": {"this_property": ["r²SCAN relaxation in a fixed cell, 5 runs (4 atoms, 578 k-points): from 5 s (2 steps) to 9 s (1 step) on 4 vCPUs (AMD EPYC), summing to 38 s.", "r²SCAN single point with band energies, 3 runs (4 atoms, 196 k-points): from 6 s (bands at 57 k-points) to 6 s (bands at 36 k-points) on 4 vCPUs (AMD EPYC), summing to 18 s.", "Together these used 3.7 vCPU-minutes."]}}